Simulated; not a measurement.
{"formula": "Li6Ac2O5(O2)", "space_group": "P-1", "property": "relaxed structure and formation energy", "method": {"name": "r²SCAN", "program": "dft", "known_error": "On oxides and halides in our tests, it missed measured formation enthalpies by 0.07 eV per atom and volumes by 1% on average."}, "notes": ["A learned potential took the relaxation's first steps, and DFT finished it. No distortion of lower symmetry was looked for, except any that an order of spins or orbitals brings, so the crystal may be unstable against one.", "The values with spin–orbit coupling rest on a further run, with no atom moved. All the others leave it out.", "The hull is built from a list of measured and predicted phases of these elements, in the same method. Most of those were relaxed by a learned potential and then loosely by DFT, which in a few left the potential's cell as it was.", "A label such as Li1 counts that element's sites, in the structure's order.", "The formation energy is relative to bcc Li, fcc Ac and O₂ molecules.", "Our list of phases has no other structure of this formula, so none was compared.", "Actinium has no stable isotope, so this crystal is radioactive.", "The gap in r²SCAN is typically 20 to 30% too narrow, by our tests."], "values": {"formation_energy_eV_per_atom": -2.384, "energy_above_hull_meV_per_atom": 40, "cohesive_energy_eV_per_atom": 4.81, "band_gap_eV": 3.79, "gap_is_direct": false, "least_direct_gap_eV": 3.95, "density_g_per_cm3": 5.69, "volume_Å3_per_atom": 11.83, "magnetic_order": "none", "formation_energy_with_spin_orbit_eV_per_atom": -2.382, "band_gap_with_spin_orbit_eV": 3.75, "least_direct_gap_with_spin_orbit_eV": 3.9, "dimensions_of_bonding": 3, "is_polar": false, "nearest_neighbours_Å": {"O–O": 1.5, "Li–O": 1.91, "Ac–O": 2.51}, "neighbours": {"Li1 and Li3": "4 O at 1.91 to 2.12 Å [LiO₄ tetrahedron, uneven bonds, angles 100 to 122°; more O from 2.61 Å]", "Li2": "4 O (1 at 1.93, 2 at 2.02 and 1 at 2.22 Å) [LiO₄, with angles of 101 to 128°]", "Ac": "7 O at 2.51 to 2.65 Å", "O1": "4 Li (2 at 1.92 and 2 at 2.02 Å) and 2 Ac at 2.58 Å", "O2 and O3": "4 Li at 1.91 to 2.22 Å and 2 Ac at 2.51 to 2.57 Å", "O4": "1 O at 1.50 Å, 2 Li at 1.91 and 1.92 Å and 2 Ac at 2.63 and 2.65 Å"}, "shortest_distances_of_other_pairs_Å": {"Li–Li": 2.18, "Li–Ac": 3.04}, "lowest_mixture_of_other_formulas": [{"formula": "Li2O", "space_group": "Fm-3m", "share_of_atoms": 0.6, "formation_energy_eV_per_atom": -1.982, "structure_is_from": "the Materials Project"}, {"formula": "Ac2O2(O2)", "space_group": "C2/m", "share_of_atoms": 0.4, "formation_energy_eV_per_atom": -3.087, "structure_is_by_analogy": true}], "energy_above_that_mixture_meV_per_atom": 40}, "structure": {"cell": {"a": 5.379, "b": 5.994, "c": 6.132, "alpha": 85.61, "beta": 84.58, "gamma": 64.44}, "sites": [["Li", "2i", 0.1476, 0.1606, 0.7753], ["Li", "2i", 0.3194, 0.6776, 0.0801], ["Li", "2i", 0.4803, 0.3473, 0.5968], ["Ac", "2i", 0.1112, 0.2594, 0.2596], ["O", "1a", 0, 0, 0], ["O", "2i", 0.1907, 0.6099, 0.3871], ["O", "2i", 0.3014, 0.3832, 0.8936], ["O", "2i", 0.4104, 0.9463, 0.563]], "relaxed_in": "r²SCAN", "before_relaxation": {"source": "a calculated one from the Open Quantum Materials Database", "space_group": "P-1", "cell": {"a": 5.349, "b": 5.893, "c": 6.135, "alpha": 85.35, "beta": 85.18, "gamma": 65.87}, "sites": [["Li", "2i", 0.146, 0.1684, 0.7792], ["Li", "2i", 0.3206, 0.6736, 0.0757], ["Li", "2i", 0.476, 0.3458, 0.5968], ["Ac", "2i", 0.1071, 0.2571, 0.2628], ["O", "1a", 0, 0, 0], ["O", "2i", 0.1914, 0.6085, 0.388], ["O", "2i", 0.2967, 0.3913, 0.8978], ["O", "2i", 0.4088, 0.9501, 0.572]]}}, "notes_on_the_results": {"notes": ["Through its 4 O, Li1 shares edges with 1 Li and 3 Ac, and corners with 8 Li (Li–O–Li 81 to 180°) and 2 Ac. Through its 4 O, Li2 shares edges with 3 Li and 2 Ac, and corners with 6 Li (Li–O–Li 106 to 180°) and 4 Ac. Through its 4 O, Li3 shares edges with 2 Li and 2 Ac, and corners with 6 Li (Li–O–Li 81 to 167°) and 4 Ac. Through its 7 O, Ac shares edges with 7 Li and 3 Ac, and corners with 10 Li and 1 Ac.", "No moments survive from a start with parallel spins.", "The band gap is indirect, from the zone-boundary point k = (0.5, 0.5, 0) to a point near k = (0.22, 0.2, −0.23). The least direct gap lies at a point near k = (0.14, 0.32, −0.38). Here k is in the reciprocal axes of the conventional cell."]}, "run_times": {"relaxation_and_ground_state": ["The learned potential PET-MAD, first guess at the structure, which DFT may not use (15 atoms): 12 s on 4 vCPUs (Intel Xeon).", "r²SCAN single point, 2 runs (15 atoms): 16 s (240 k-points) and 21 s (60 k-points, spin-polarised) on 16 vCPUs (Intel Xeon).", "r²SCAN single point (15 atoms, 36 k-points): 10 s on 4 vCPUs (Intel Xeon).", "r²SCAN relaxation (15 atoms, 60 k-points, 9 steps): 42 s on 16 vCPUs (Intel Xeon).", "r²SCAN single point with band energies, 3 runs (15 atoms, 60 k-points): from 5 s (bands at 75 k-points) to 17 s (bands at 203 k-points) on 16 vCPUs, summing to 33 s.", "r²SCAN single point with band energies (15 atoms, 60 k-points, bands at 15 k-points): 17 s on 4 vCPUs (Intel Xeon).", "r²SCAN+SOC single point with band energies (15 atoms, 36 k-points, bands at 14 k-points): 36 s on 16 vCPUs (Intel Xeon).", "Together these used 42 vCPU-minutes."]}}